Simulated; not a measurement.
{"formula": "La3Mg5Ag2", "space_group": "P4/mbm", "property": "relaxed structure and formation energy", "method": {"name": "r²SCAN", "program": "dft", "known_error": "On alloys and other crystals with few anions or none in our tests, it missed measured formation enthalpies by 0.05 eV per atom and volumes by 1.5% on average. Its competing phases and elements may have used any of our builds. Put on one zero, their energies agreed within 0.13 meV per atom in nine of ten, but about one magnetic run in fifty ended in another state."}, "notes": ["A learned potential took the relaxation's first steps, and DFT finished it. No distortion of lower symmetry was looked for, except any that an order of spins or orbitals brings, so the crystal may be unstable against one.", "The hull is built from a list of measured and predicted phases of these elements, in the same method. Most of those were relaxed by a learned potential and then loosely by DFT, which in a few left the potential's cell as it was.", "In our tests the cohesive energies of 22 transition metals missed by 0.4 eV per atom on average, and a compound carries its elements' errors in proportion.", "The states at the Fermi level are averaged over about 0.1 eV.", "A label such as La1 counts that element's sites, in the structure's order.", "The formation energy is relative to double hcp La, hcp Mg and fcc Ag.", "Our list of phases has no other structure of this formula, so none was compared."], "caution": "Some of these results are doubtful; see the notes after them.", "values": {"formation_energy_eV_per_atom": -0.202, "energy_above_hull_meV_per_atom": 19, "cohesive_energy_eV_per_atom": 2.81, "band_gap_eV": 0.0, "states_at_fermi_level_per_eV_per_atom": 0.66, "unenhanced_sommerfeld_coefficient_mJ_per_K2_per_mol_of_atoms": 1.56, "density_g_per_cm3": 4.69, "volume_Å3_per_atom": 26.72, "magnetic_order": "ferromagnetic", "kind_of_order_is_decided_in_this_method": false, "net_moment_μB_per_formula_unit": 0.95, "dimensions_of_bonding": 3, "is_polar": false, "nearest_neighbours_Å": {"Mg–Ag": 2.86, "La–Ag": 3.17, "La–Mg": 3.39}, "neighbours": {"La1": "8 Mg at 3.39 Å and 4 La at 4.00 Å", "La2": "3 Ag (1 at 3.17 and 2 at 3.28 Å), 10 Mg (2 at 3.57 and 8 at 3.63 Å) and 2 La at 4.00 Å", "Mg1": "4 Ag at 2.86 Å, 4 Mg at 3.08 Å and 4 La at 3.57 Å [distorted icosahedron]", "Mg2": "2 Ag at 2.91 Å, 4 Mg (1 at 3.08, 1 at 3.28 and 2 at 3.58 Å) and 6 La (2 at 3.39 and 4 at 3.63 Å)", "Ag": "6 Mg (2 at 2.86 and 4 at 2.91 Å) and 3 La (1 at 3.17 and 2 at 3.28 Å)"}, "shortest_distances_of_other_pairs_Å": {"Ag–Ag": 3.52}, "lowest_mixture_of_other_formulas": [{"formula": "LaMgAg", "space_group": "P-62m", "share_of_atoms": 0.6, "formation_energy_eV_per_atom": -0.268, "structure_is_from": "the Materials Project"}, {"formula": "LaMg3", "space_group": "Fm-3m", "share_of_atoms": 0.4, "formation_energy_eV_per_atom": -0.152, "structure_is_from": "the Materials Project"}], "energy_above_that_mixture_meV_per_atom": 19}, "structure": {"cell": {"a": 10.888, "c": 4.508}, "sites": [["La", "2a", 0, 0, 0], ["La", "4g", 0.1796, 0.6796, 0], ["Mg", "2c", 0, 0.5, 0.5], ["Mg", "8j", 0.063, 0.224, 0.5], ["Ag", "4g", 0.3858, 0.8858, 0]], "relaxed_in": "r²SCAN", "before_relaxation": {"source": "a calculated one from the Alexandria database", "space_group": "P4/mbm", "cell": {"a": 10.901, "c": 4.497}, "sites": [["La", "2a", 0, 0, 0], ["La", "4g", 0.1807, 0.6807, 0], ["Mg", "2c", 0, 0.5, 0.5], ["Mg", "8j", 0.0617, 0.2223, 0.5], ["Ag", "4g", 0.386, 0.886, 0]]}}, "notes_on_the_results": {"notes": ["The relaxed crystal is itself among the listed phases, one from Alexandria.", "The magnetic order is undecided, since a rougher run with opposed spins, which are slight within the atomic spheres, ended near or below parallel spins and wasn't followed up. DFT often gives a metal weak moments that the real one lacks, so this one's may not be real."]}, "run_times": {"relaxation_and_ground_state": ["The learned potential PET-MAD, first guess at the structure, which DFT may not use (20 atoms): 12 s on 4 vCPUs (AMD EPYC).", "r²SCAN single point, 2 runs (20 atoms): 26 s (72 k-points, light settings) and 42 s (24 k-points, spin-polarised) on 4 vCPUs (Intel Xeon).", "r²SCAN single point, 10 runs: from 10 s (20 atoms, 72 k-points, spin-polarised, light settings) to 86 s (40 atoms, 36 k-points, spin-polarised, light settings) on 16 vCPUs, summing to 5.9 min.", "r²SCAN relaxation (20 atoms, 72 k-points, spin-polarised, 5 steps): 32 s on 16 vCPUs (AMD EPYC).", "r²SCAN single point with band energies (20 atoms, 192 k-points, bands at 72 k-points, spin-polarised): 58 s on 16 vCPUs (AMD EPYC).", "Together these used 2.1 vCPU-hours."]}}